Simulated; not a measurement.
{"formula": "Sc2BiO", "space_group": "P4/nmm", "property": "optical response and colour of a metal", "method": {"name": "r²SCAN", "program": "dft", "known_error": "In our tests on 21 metals, its reflectance near 633 nm missed the measured one by 4 percentage points in the median, but by 19 to 28 in copper, TiN and AuAl₂, and in an earlier test by 38 in VN."}, "notes": ["The spectrum is that of independent particles, without local fields or spin–orbit coupling. The free electrons' damping isn't calculated, but taken as 0.1 eV. The transitions between bands are smeared by 0.1 eV, and their lifetimes, which would smooth peaks and dips, are left out.", "A reflectance is a flat surface's at normal incidence, and the colour is that of its mirror reflection in daylight. They and ε are means over polarisations. The film is free-standing and has that mean ε, and the sunlight is AM1.5G. The sphere is far smaller than the wavelength, and a value for a range is a mean over photon energy. The dip is the lowest clear local minimum from 390 to 750 nm, and its place is only rough.", "The lowest plasmon is taken as the first energy at which ε₁ rises through zero with an ε₂ under 2, or under 5 if that zero is sharp. The strongest peak of energy loss can lie far higher. Over 8 eV ε₁ often grazes zero, so the plasmon can be many eV wide, and another zero could have counted. Its energy hasn't been tested against measurement."], "structure": {"origin_choice": 2, "cell": {"a": 4.22, "c": 8.418}, "sites": [["Sc", "2a", 0.75, 0.25, 0], ["Sc", "2c", 0.25, 0.25, 0.3259], ["Bi", "2c", 0.25, 0.25, 0.6864], ["O", "2c", 0.25, 0.25, 0.0677]], "relaxed_in": "r²SCAN", "starting_structure": "a calculated one from the Alexandria database"}, "values": {"unscreened_plasma_energy_of_free_electrons_eV": 3.26, "least_unscreened_plasma_energy_over_polarisations_eV": 0.93, "polarisation_of_plasmon_and_onset": "across c", "lowest_plasmon_eV": 13.74, "interband_onset_eV": null, "reflectance_percent": {"450 nm": 41, "550 nm": 38, "633 nm": 36, "650 nm": 36}, "permittivity_at_633_nm": {"ε1": 6.9, "ε2": 9.5}, "dip_in_reflectance": {"wavelength_nm": 660, "reflectance_percent": 36}, "interband_ε2": {"0.5 eV": 17, "0.75 eV": 15, "1 eV": 14, "1.25 eV": 12, "1.5 eV": 12, "2 eV": 9.6, "3 eV": 13, "5 eV": 7.4}, "colour_CIELAB": {"L*": 68, "a*": -1, "b*": -3, "C*": 3}, "sunlight_absorbed_by_an_opaque_piece_percent": 56, "daylight_through_a_10_nm_film_percent": 38, "width_of_hyperbolic_range_eV": 0.25, "absorption_of_a_small_sphere_in_water_um2_per_um3": {"400 to 700 nm": 13, "700 to 1350 nm": 8.4}, "mean_interband_ε2_from_800_to_2500_nm": 14}, "ground_state": {"method": "r²SCAN", "program": "dft", "energy_above_hull_meV_per_atom": 52, "magnetic_order": "none"}, "notes_on_the_results": {"notes": ["The free electrons' plasma energy is 3.26 eV (3.9 across c and 0.9 along c). The plasmon is given for light polarised across c, where the crystal conducts best. That polarisation's ε₁ first rises through zero at 1.20 eV, but with an ε₂ of 10 that is too damped to count as a plasmon. The lowest zero that is sharp, or has little loss, is the plasmon at 13.74 eV. By axis, the lowest plasmons are: none under 8 eV (a zero at 1.20 eV is too damped) across c and 5.77 eV (a zero at 0.10 eV is too damped) along c.", "Up to 8 eV, the mean ε₂ of the transitions between bands has local peaks of 13 at 3.0 eV, 6.6 at 6.1 eV and 4.7 at 7.6 eV. For light polarised across c, the ε₂ of the transitions between bands is already over 1 at 0.3 eV, the lowest energy that is looked at, so no onset is given. A clear window, in which it stays under 1 just above the plasmon, is looked for only where the plasmon lies under 5 eV.", "At 633 nm, depending on the polarisation, it reflects 37% across c and 35% along c, a contrast of 2 points.", "The absorption of a small sphere of it in water has no strong, clear peak between 0.5 and 5 eV, but rises to 66 μm² per μm³ by 5 eV. The sphere's plasmon needs ε₁ near −3.5 and a small ε₂.", "From 0.40 eV to 0.65 eV the crystal is hyperbolic: ε₁ is negative for one polarisation and positive for another, and in both larger in size than ε₂. The loss matters least at 0.45 eV, where ε is −62 + 41i across c and 14 + 9.6i along c. Its lower end is set by the positive ε₁, and just beyond it ε is 12 + 13i along c. Its upper end is set by the negative ε₁, and just beyond it ε is −23 + 23i across c."]}, "run_times": {"this_property": ["r²SCAN single point with independent-particle optics (8 atoms, 384 k-points, 64 empty bands): 16 min on 4 vCPUs (Intel Xeon)."]}}